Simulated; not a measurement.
{"film": "amorphous InGaZnO₄ of low density (4.75 g/cm³)", "defect": "one added H", "series": "Added H atoms in amorphous InGaZnO₄ of low density (4.75 g/cm³), from site to site", "method": "Plane-wave PAW DFT in our DFT code, at the one k-point (¼, ¼, ¼) and at the film's own fixed lattice. r²SCAN found the structures, with the middle of a smooth cutoff at 330 eV in the searches and then at 540 eV. HSE06, DD-PBE0 and HISS are single points at those structures, at 510 eV. DD-PBE0 has 1/ε∞ = 0.337 of exact exchange, by the film's calculated ε∞, and HISS is a double range-separated hybrid. An even number of electrons was relaxed without spin, and then tested for a lower magnetic state in r²SCAN, but in the hybrids only at saddles with a narrow gap. \"HSE06, relaxed\" is no single point, but has each structure converged again in HSE06. At each charge DFT relaxed starting structures about the site, and for a full shell that stayed there a learned potential proposed more. The lowest form at the site was taken, which needn't be the lowest in the cell. Where hops were searched, it then settled, step by step, into any lower minimum that it reaches with its electrons kept, either over less than 0.2 eV or, if that minimum is no hop away, by a way no higher than its lowest hop. Values are for the settled form unless they say otherwise. H was searched throughout one sphere, of radius 3.5 Å about an O, so its forms lie at different places. At +1 it's a hydroxyl. At −1 it was searched as H⁻ on metal, and separately as a hydroxyl beside two electrons that metals trap within 4.2 Å of the H, and a level takes the lower of those in each method unless it says otherwise. That second search mostly began by drawing two metals together as the O between them made way. It had no learned potential, hops or settling, so how fast its form arises is unknown, and charge 0 wasn't started from it. A hop moves an O or H by over 1.5 Å to another site, or changes what an H is bonded to. It keeps any trapped electrons at every minimum and saddle on its way, and in r²SCAN has a barrier back of at least 0.15 eV. Its barrier is r²SCAN's highest saddle over the start, with no zero-point energy or correction for images. Where it has several, those within 0.1 eV of that one were tested too, and some lower ones, as where its prefactor is large. Its rate adds the waiting time over any of them that lengthens the wait by a quarter or more in some method. An untested one may still be the slowest. A rate is along that one way, and counts no time in any minimum but the start. A hop's end may fall further. A single hop may be undone, so these aren't the activation energies of diffusion. Climbing-image nudged elastic bands (NEBs) ran towards the likeliest neighbouring minima. A saddle was sought at each hump, and any that converged was relaxed down both sides, until saddles, or NEBs with no hump, joined the two ends, or a few rounds had run. The lowest hops found are given, with each sort of end in turn. Rates are from harmonic transition-state theory with quantum modes and no thermal expansion, times Skodje and Truhlar's tunnelling factor for a parabolic barrier. A prefactor is one saddle's rate divided by exp(−barrier/kT), so it includes the zero-point energy, which the barrier leaves out. Every method's rate has r²SCAN's prefactor, in which any other mode within 15 cm⁻¹ of zero counts as 15. The modes are the whole cell's, at the lower cutoff. Structures and charges are r²SCAN's. In, Ga and Zn count as bonded to O within 2.65, 2.35 and 2.5 Å, and to H within 2.45, 2.2 and 2.25. A bond to O is broken or made if it passes that by 0.15 Å on both sides. Coordinates are in Å from the O, the vacant site, the H or the middle of two H.", "film's_making": "The film is modelled by 8 cubic, periodic and stoichiometric cells of 168 atoms, with no surface and no hydrogen of their own. A learned potential cooled each from a melt, at 10 K/ps from 1,900 to 700 K, in a swollen box that it then released, which left it less dense, with wider voids. r²SCAN relaxed the cells to zero pressure, though a cube keeps a shear stress of about 1 GPa, and aged them: it put a vacancy (neutral, and +2) or a proton at each O, or a hydride beside each metal atom, relaxed, undid that and relaxed again, and kept any form that was over 0.04 eV lower with no O–O or metal–metal bond. A wider search can still find lower ones. A sputtered or ALD film isn't made so, and its structure may differ.", "known_errors": "At 34 sites r²SCAN's search was repeated with twice the effort and another seed. Of their 50 lowest barriers, 37 stayed within 0.05 eV. The rest moved by a median of 24%, and three several-fold, mostly as the defect began in another form. At the full cutoff and with opposite finite differences, 12 hops' r²SCAN prefactors moved by 0.08 of a decade (root mean square; 20%), but the harmonic approximation itself wasn't tested. Converged again in cells eight times as large, in r²SCAN at the lower cutoff, 61 barriers moved by 0.10 eV (root mean square; 12% of their mean), and most where the defect rearranges the film widely. Nine more had saddles whose filled level lay over r²SCAN's conduction edge or within 0.3 eV of it, and at least four of those ionised. Even with their electrons kept at the defect, the nine fell by 25% on average (17% in HSE06 at those structures), and two by over 75%. At the same structures, 31 r²SCAN barriers differed in VASP by 0.05 eV (root mean square; 6%). Against the RPA at the same structures, 36 barriers of defects with H were on average 12% lower in r²SCAN, and 7 to 8% in HSE06 and DD-PBE0, while HISS's scattered by 12%. For 24 of bare vacancies, the root mean square difference was 5% in HSE06 and DD-PBE0, 10% in r²SCAN and 14% in HISS. ", "lab_check": "We found no measurement of single hops in a film, or of H⁻'s, so only H⁺'s long-range diffusion was tested. For H⁺ in crystalline In₂O₃, HSE06's diffusivity at 450 °C was 6 times the measured one, within our bar of 30 times, but its activation energy was 44% (0.21 eV) too high, which misses our bar of 25%. In amorphous InGaZnO₄, HSE06's diffusivity (a geometric mean of eight cells) was off from four measured ones by a factor of 12 (from the logarithms' root mean square), within the bar of 30, being about 12 times too low at 100 °C and 19 times too high at 400. Its activation energy was 54% (0.44 eV) over the slope through those four, which misses the bar of 25%, and the other methods' were 46 to 68% over. The search was widened after the first comparison, in which HSE06 had a factor of 14 and 61%. The four are from one study, by way of a later paper's figure, of films rich in H whose ratio we took to be 1:1:1, and don't lie on one line: deuterium's slope up to 200 °C is 0.89 eV, and H's from 300 °C is 1.29. In crystalline ZnO, where we set no bar as measured slopes disagree, HSE06's diffusivity at 300 °C was about 85 times two measured ones, which traps may lower. Models of films' anneals and transistors' drift that were built on like calculations have missed their tests against measurements.", "cell": {"atoms": "In24 Ga24 Zn24 O96", "side_Å": 13.91, "film's_density_g/cm³": 4.75}, "site": "cell 2, site 127, an O that was chosen at random, apart from its cell's others", "charges": [{"charge": "+1", "start": {"hydrogen_is": "a hydroxyl", "hydrogen": [{"nearest_O_Å": 1.034, "next_O_Å": 1.46, "between_those_O_Å": 2.49, "nearest_O's_metals": "Ga at 1.81 Å (4 O), Zn at 1.96 Å (4 O)", "Bader_charge_e": 0.63}]}, "search": "32 relaxations at neighbouring places, 35 NEBs and 41 saddles", "hops": [{"hop": "the proton moves to another O", "saddles_on_the_way": 1, "H_moves_Å": [0.85], "film's_change": {"furthest_move": "O by 1.32 Å", "move_over_0.5_Å": "4 O, 1 Ga, 1 Zn and 1 In", "bonds_broken": "1 Ga–O and 2 Zn–O", "bonds_made": "2 In–O, 2 Ga–O and 2 Zn–O"}, "saddle": {"its_unstable_mode_moves_most": "O", "hydrogen": [{"nearest_O_Å": 0.975, "next_O_Å": 2.18, "between_those_O_Å": 3.14, "nearest_O's_metals": "Ga at 1.97 Å (4 O), Zn at 2.26 Å (5 O), In at 2.35 Å (5 O)", "Bader_charge_e": 0.58}], "moving_O's_metals": "Ga at 1.75 Å (4 O), Zn at 1.86 Å (4 O)", "atoms_within_3.5_Å_of_the_moving_O_xyz": "O 0.00 0.00 0.00; Ga 0.82 0.65 -1.41; Zn 0.26 -1.18 1.42; H 0.73 -1.81 -0.96; In 0.76 2.06 1.65; O -0.03 2.24 -1.73; O 0.44 0.37 2.81; O 2.72 0.52 -1.21; O 2.31 -1.27 1.52; O 0.89 -2.70 -1.33; O -1.00 2.95 1.15; O -0.50 -2.94 1.60; O 0.95 0.29 -3.29; Ga -1.11 3.22 -0.64", "imaginary_wavenumber_cm⁻¹": 121}, "end": {"hydrogen_is": "a hydroxyl", "hydrogen": [{"nearest_O_Å": 0.967, "next_O_Å": 2.57, "between_those_O_Å": 2.78, "nearest_O's_metals": "Ga at 2.03 Å (5 O), In at 2.22 Å (5 O)", "Bader_charge_e": 0.57}]}, "end_over_the_start_eV": {"r²SCAN": 0.35, "HSE06": 0.5, "DD-PBE0": 0.53, "HISS": 0.6, "HSE06, relaxed": 0.51}, "barrier's_range_across_methods": {"eV": 0.19, "percent_of_their_mean": 26}, "zero-point_change_eV": -0.04, "rates": {"100 °C": {"prefactor_THz": 43.0, "log10_of_the_rate_per_second": {"r²SCAN": 5.2, "HSE06": 3.5, "DD-PBE0": 3.1, "HISS": 2.6, "HSE06, relaxed": 3.3}, "range_in_decades": 2.6, "H's_rate_over_D's": 0.8}, "250 °C": {"prefactor_THz": 45.0, "log10_of_the_rate_per_second": {"r²SCAN": 7.6, "HSE06": 6.4, "DD-PBE0": 6.2, "HISS": 5.8, "HSE06, relaxed": 6.3}, "range_in_decades": 1.9, "H's_rate_over_D's": 0.8}, "400 °C": {"prefactor_THz": 48.0, "log10_of_the_rate_per_second": {"r²SCAN": 9.0, "HSE06": 8.1, "DD-PBE0": 7.9, "HISS": 7.6, "HSE06, relaxed": 8.0}, "range_in_decades": 1.4, "H's_rate_over_D's": 0.8}}}, {"hop": "the proton moves to another O", "saddles_on_the_way": 2, "at_the_highest": "a rearrangement on the way", "H_moves_Å": [3.31], "film's_change": {"furthest_move": "In by 1.29 Å", "move_over_0.5_Å": "1 In, 1 Ga, 5 O and 2 Zn", "bonds_broken": "1 In–O, 1 Ga–O and 3 Zn–O", "bonds_made": "1 In–O, 2 Ga–O and 2 Zn–O"}, "saddle": {"its_unstable_mode_moves_most": "H", "hydrogen": [{"nearest_O_Å": 1.006, "next_O_Å": 1.58, "between_those_O_Å": 2.47, "nearest_O's_metals": "Ga at 1.85 Å (4 O), Zn at 1.97 Å (4 O)"}], "atoms_within_3.5_Å_of_the_moving_H_xyz": "H 0.00 0.00 0.00; O -0.24 0.87 0.44; O 1.05 -0.71 -0.95; Ga 0.89 1.80 -0.69; Zn 0.40 0.29 2.21; O -0.28 -1.52 2.38; Zn -0.56 -2.70 0.91; In -0.12 -1.84 -2.36; O -1.30 -2.69 -0.84; O 2.39 0.46 2.23; O 0.84 1.97 -2.54; Ga 2.66 -1.56 -1.33; O 2.76 2.05 -0.37", "imaginary_wavenumber_cm⁻¹": 107}, "end": {"hydrogen_is": "a hydroxyl", "hydrogen": [{"nearest_O_Å": 0.968, "next_O_Å": 2.2, "between_those_O_Å": 2.68, "nearest_O's_metals": "Ga at 1.89 Å (4 O), In at 2.31 Å (5 O), In at 2.58 Å (5 O)", "Bader_charge_e": 0.6}]}, "end_over_the_start_eV": {"r²SCAN": -0.23, "HSE06": -0.2, "DD-PBE0": -0.22, "HISS": -0.25, "HSE06, relaxed": -0.2}, "barrier_eV": {"r²SCAN": 1.18, "HSE06": 1.24, "DD-PBE0": 1.31, "HISS": 1.36, "HSE06, relaxed": 1.25}, "barrier's_range_across_methods": {"eV": 0.18, "percent_of_their_mean": 14}, "zero-point_change_eV": -0.04, "rates": {"100 °C": {"prefactor_THz": 27.0, "log10_of_the_rate_per_second": {"r²SCAN": -2.5, "HSE06": -3.4, "DD-PBE0": -4.2, "HISS": -4.9, "HSE06, relaxed": -3.4}, "range_in_decades": 2.4, "H's_rate_over_D's": 0.9}, "250 °C": {"prefactor_THz": 26.0, "log10_of_the_rate_per_second": {"r²SCAN": 2.1, "HSE06": 1.4, "DD-PBE0": 0.8, "HISS": 0.4, "HSE06, relaxed": 1.4}, "range_in_decades": 1.7, "H's_rate_over_D's": 0.9}, "400 °C": {"prefactor_THz": 27.0, "log10_of_the_rate_per_second": {"r²SCAN": 4.6, "HSE06": 4.1, "DD-PBE0": 3.6, "HISS": 3.3, "HSE06, relaxed": 4.1}, "range_in_decades": 1.3, "H's_rate_over_D's": 1.0}}}, {"hop": "the proton moves to another O", "saddles_on_the_way": 4, "H_moves_Å": [3.6], "film's_change": {"furthest_move": "In by 1.44 Å", "move_over_0.5_Å": "1 In, 3 Zn, 5 O and 1 Ga", "bonds_broken": "1 In–O, 1 Ga–O and 4 Zn–O", "bonds_made": "2 In–O, 2 Ga–O and 3 Zn–O"}, "saddle": {"its_unstable_mode_moves_most": "H", "hydrogen": [{"nearest_O_Å": 1.159, "next_O_Å": 1.3, "between_those_O_Å": 2.4, "nearest_O's_metals": "Ga at 1.91 Å (5 O), Zn at 2.00 Å (4 O), In at 2.31 Å (5 O)"}], "atoms_within_3.5_Å_of_the_moving_H_xyz": "H 0.00 0.00 0.00; O -0.06 -0.14 -1.15; O 0.41 0.57 1.10; In 0.71 1.93 -0.48; Zn 0.71 -1.96 -0.83; Zn 2.15 -0.23 1.58; O 2.38 -1.27 -0.01; Ga 0.82 0.01 -2.84; Zn -0.41 1.35 2.64; O -0.39 -3.26 0.05; O -0.88 3.18 -0.26; O 0.15 2.03 -2.71", "imaginary_wavenumber_cm⁻¹": 816}, "end": {"hydrogen_is": "a hydroxyl", "hydrogen": [{"nearest_O_Å": 0.967, "next_O_Å": 2.5, "between_those_O_Å": 2.85, "nearest_O's_metals": "Zn at 1.95 Å (4 O), Zn at 2.08 Å (4 O), In at 2.24 Å (5 O)", "Bader_charge_e": 0.59}]}, "end_over_the_start_eV": {"r²SCAN": 0.38, "HSE06": 0.47, "DD-PBE0": 0.48, "HISS": 0.48, "HSE06, relaxed": 0.48}, "barrier_eV": {"r²SCAN": 1.23, "HSE06": 1.39, "DD-PBE0": 1.48, "HISS": 1.58, "HSE06, relaxed": 1.4}, "barrier's_range_across_methods": {"eV": 0.35, "percent_of_their_mean": 24}, "zero-point_change_eV": -0.17, "other_saddles_that_slow_it": [{"over_r²SCAN's_highest_eV": {"r²SCAN": -0.06, "HSE06": -0.15, "DD-PBE0": -0.18, "HISS": -0.23}, "imaginary_wavenumber_cm⁻¹": 107, "zero-point_change_eV": -0.04, "prefactor_THz": {"100 °C": 27.0, "250 °C": 26.0, "400 °C": 27.0}}], "rates": {"100 °C": {"prefactor_THz": 2100.0, "log10_of_the_rate_per_second": {"r²SCAN": -2.5, "HSE06": -3.7, "DD-PBE0": -4.8, "HISS": -6.0, "HSE06, relaxed": -3.8}, "range_in_decades": 3.6, "H's_rate_over_D's": 1.1}, "250 °C": {"prefactor_THz": 590.0, "log10_of_the_rate_per_second": {"r²SCAN": 2.0, "HSE06": 1.1, "DD-PBE0": 0.3, "HISS": -0.5, "HSE06, relaxed": 1.0}, "range_in_decades": 2.5, "H's_rate_over_D's": 1.1}, "400 °C": {"prefactor_THz": 330.0, "log10_of_the_rate_per_second": {"r²SCAN": 4.5, "HSE06": 3.8, "DD-PBE0": 3.2, "HISS": 2.6, "HSE06, relaxed": 3.8}, "range_in_decades": 1.9, "H's_rate_over_D's": 1.1}}, "notes": ["Its rates, and H's over D's (in r²SCAN), count the other saddle given too, while the barrier and the prefactor beside them are those of r²SCAN's highest alone. A height over it is from single points at both saddles, as the search left them, with spin tested only at a narrow gap. Relaxed HSE06 takes HSE06's."]}]}, {"charge": "−1", "start": {"hydrogen_is": "H on metal", "hydrogen": [{"nearest_O_Å": 2.863, "its_metals": "Ga at 1.53 Å (3 O)", "Bader_charge_e": -0.34}]}, "search": "40 relaxations at neighbouring places, 23 NEBs and 34 saddles", "ionising": "It can give electrons to the conduction band, as it becomes a hydroxyl. In r²SCAN the lowest such way found has its top 2.32 eV over the start. That is only an upper bound, and has no rate, since the band lies well over its true edge at this k-point.", "hops": [{"hop": "H moves among the metals", "saddles_on_the_way": 2, "H_moves_Å": [2.55], "film's_change": {"furthest_move": "Ga by 1.95 Å", "move_over_0.5_Å": "1 Ga, 1 O and 3 Zn", "bonds_broken": "1 In–O, 1 Ga–O and 3 Zn–O", "bonds_made": "2 Ga–O and 2 Zn–O"}, "saddle": {"its_unstable_mode_moves_most": "O", "hydrogen": [{"nearest_O_Å": 2.477, "its_metals": "Ga at 1.61 Å (3 O), In at 2.14 Å (4 O)", "Bader_charge_e": -0.44}], "moving_O's_metals": "Ga at 1.83 Å (4 O), Ga at 1.88 Å (3 O)", "atoms_within_3.5_Å_of_the_moving_O_xyz": "O 0.00 0.00 0.00; Ga 1.31 -0.86 -0.94; Ga -1.05 1.44 -0.57; H -2.31 0.64 -1.17; Zn -0.76 0.96 2.39; O -1.47 2.12 1.05; O 0.24 -2.00 -1.93; Zn 1.96 -0.56 1.93; Zn -1.84 -1.86 1.16; O 1.91 0.34 -2.21; In -1.71 -1.16 -2.14; O 2.40 -1.80 0.21; O 1.21 1.13 2.64; O -1.58 -0.78 2.69; Zn 1.85 2.15 -1.61; O -0.48 2.39 -2.16; O 1.53 2.92 0.06; O -2.72 -1.96 -0.53; O 0.99 -2.07 2.61", "imaginary_wavenumber_cm⁻¹": 80}, "end": {"hydrogen_is": "H on metal", "hydrogen": [{"nearest_O_Å": 2.46, "its_metals": "Ga at 1.81 Å (4 O), In at 1.83 Å (4 O)", "Bader_charge_e": -0.45}]}, "end_over_the_start_eV": {"r²SCAN": 0.6, "HSE06": 0.64, "DD-PBE0": 0.59, "HISS": 0.63, "HSE06, relaxed": 0.64}, "barrier's_range_across_methods": {"eV": 0.05, "percent_of_their_mean": 6}, "zero-point_change_eV": 0.01, "rates": {"100 °C": {"prefactor_THz": 1.6, "log10_of_the_rate_per_second": {"r²SCAN": 1.6, "HSE06": 1.0, "DD-PBE0": 1.4, "HISS": 1.0, "HSE06, relaxed": 0.9}, "range_in_decades": 0.7, "H's_rate_over_D's": 1.0}, "250 °C": {"prefactor_THz": 1.6, "log10_of_the_rate_per_second": {"r²SCAN": 4.6, "HSE06": 4.2, "DD-PBE0": 4.5, "HISS": 4.2, "HSE06, relaxed": 4.1}, "range_in_decades": 0.5, "H's_rate_over_D's": 1.0}, "400 °C": {"prefactor_THz": 1.5, "log10_of_the_rate_per_second": {"r²SCAN": 6.3, "HSE06": 6.0, "DD-PBE0": 6.2, "HISS": 6.0, "HSE06, relaxed": 5.9}, "range_in_decades": 0.4, "H's_rate_over_D's": 1.0}}}, {"hop": "from H on metal to a hydroxyl", "saddles_on_the_way": 2, "H_moves_Å": [2.5], "film's_change": {"furthest_move": "Ga by 1.84 Å", "move_over_0.5_Å": "1 Ga, 2 O and 3 Zn", "bonds_broken": "1 In–O, 1 Ga–O and 2 Zn–O", "bonds_made": "1 Ga–O and 2 Zn–O"}, "saddle": {"its_unstable_mode_moves_most": "H", "hydrogen": [{"nearest_O_Å": 1.271, "next_O_Å": 2.64, "between_those_O_Å": 3.03, "nearest_O's_metals": "Ga at 1.89 Å (4 O), In at 2.16 Å (5 O), Zn at 2.28 Å (4 O)", "Bader_charge_e": 0.18}], "atoms_within_3.5_Å_of_the_moving_H_xyz": "H 0.00 0.00 0.00; O 0.25 -0.52 -1.13; Ga 0.91 0.59 1.48; Ga 1.35 0.93 -1.62; In 0.99 -2.15 0.09; O 2.09 1.62 -0.03; O 2.02 -1.18 1.80; O -0.28 -2.82 1.59; O 0.24 2.12 -2.46; Zn -0.60 -1.46 -3.02", "imaginary_wavenumber_cm⁻¹": 1293}, "end": {"hydrogen_is": "a hydroxyl", "hydrogen": [{"nearest_O_Å": 0.967, "next_O_Å": 2.66, "between_those_O_Å": 2.76, "nearest_O's_metals": "Ga at 1.93 Å (4 O), Zn at 2.14 Å (4 O), In at 2.48 Å (4 O)", "Bader_charge_e": 0.58}], "trapped_electrons": {"of_the_highest_filled_level": "In with 4 O has 21% (and gains 0.65 e), Ga with 3 O has 16% (and gains 0.51 e)", "closest_of_those_metals": "In–Ga at 2.67 Å, against 3.59 in the perfect film"}}, "end_over_the_start_eV": {"r²SCAN": 0.59, "HSE06": 0.54, "DD-PBE0": 0.55, "HISS": 0.63, "HSE06, relaxed": 0.54}, "barrier_eV": {"r²SCAN": 1.78, "HSE06": 1.88, "DD-PBE0": 2.01, "HISS": 2.19, "HSE06, relaxed": 1.88}, "barrier's_range_across_methods": {"eV": 0.4, "percent_of_their_mean": 21}, "zero-point_change_eV": -0.09, "rates": {"100 °C": {"prefactor_THz": 770.0, "log10_of_the_rate_per_second": {"r²SCAN": -9.2, "HSE06": -10.4, "DD-PBE0": -12.3, "HISS": -14.6, "HSE06, relaxed": -10.5}, "range_in_decades": 5.5, "H's_rate_over_D's": 4.2}, "250 °C": {"prefactor_THz": 210.0, "log10_of_the_rate_per_second": {"r²SCAN": -2.8, "HSE06": -3.8, "DD-PBE0": -5.1, "HISS": -6.7, "HSE06, relaxed": -3.8}, "range_in_decades": 3.9, "H's_rate_over_D's": 2.3}, "400 °C": {"prefactor_THz": 130.0, "log10_of_the_rate_per_second": {"r²SCAN": 0.8, "HSE06": 0.1, "DD-PBE0": -1.0, "HISS": -2.3, "HSE06, relaxed": 0.0}, "range_in_decades": 3.0, "H's_rate_over_D's": 1.9}}}]}], "note_on_the_runs": "A run of rough relaxations has up to four, with the time of all and the steps of the longest.", "run_times": ["rough r²SCAN relaxations of a search, in our DFT code, 21 runs (169 atoms): 97 to 969 s each on 8 vCPUs (AMD EPYC, Intel Xeon).", "rough r²SCAN bands, with their saddles and descents, in our DFT code, 58 runs (169 atoms): 138 to 3,336 s each on 8 vCPUs (AMD EPYC, Intel Xeon).", "r²SCAN saddle search and single point, in our DFT code, 6 runs (169 atoms): 349 to 871 s each on 8 vCPUs (AMD EPYC).", "single points in HSE06, DD-PBE0, HISS, with the search for lower states, in our DFT code, 9 runs (169 atoms): 44 to 120 s each on one H200.", "HSE06 saddle search and single point, in our DFT code (169 atoms): 40 s on one H100.", "r²SCAN relaxation and single point, in our DFT code, 5 runs (169 atoms): 246 to 311 s each on 8 vCPUs (AMD EPYC).", "single points in HSE06, DD-PBE0, HISS, with the search for lower states, in our DFT code (169 atoms): 55 s on one H100.", "HSE06 relaxation and single point, in our DFT code, 5 runs (169 atoms): 22 to 35 s each on one H200.", "the whole cell's rough r²SCAN force constants, by finite differences, in our DFT code, 7 runs (169 atoms): 199 to 256 s each on one H200.", "HSE06 saddle search and single point, in our DFT code, 4 runs (169 atoms): 37 to 43 s each on one H200.", "single points in r²SCAN, HSE06, DD-PBE0, HISS, with the search for lower states, in our DFT code, 2 runs (169 atoms): 44 to 60 s each on one H100."]}